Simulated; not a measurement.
{"formula": "Cu2In2Se3S", "space_group": "C2", "property": "point defect", "of": {"defect": "Sn on In's site"}, "method": {"name": "r²SCAN supercell at one k-point, searched from several starting structures in PBEsol, corrected for its size, and set against HSE06's band edges", "program": "VASP 6.6.1, with our DFT code for the band edges and the permittivity, and pydefect 0.10.1 for the correction", "known_error": "Twenty donors' levels were 0.15 eV from measured ones on average, but the seven deeper than 0.1 eV were 0.4 off and the worst 1.4; formation energies were 0.5 eV off for Schottky and Frenkel pairs, nearly all in halides, and a like calculation of neutral oxygen vacancies was 0.8 eV off."}, "notes": ["Only the nearest neighbours are listed, so longer bonds may be left out.", "The remaining notes are on the crystal's structure and ground state.", "r²SCAN puts Cu's and Ag's filled d levels too high, so such a compound's gap is typically 0.6 to 1.1 eV too narrow, and can close."], "caution": "Some of these results are doubtful; see the notes after them.", "structure": {"cell": {"a": 12.878, "b": 5.727, "c": 5.736, "beta": 116.42}, "sites": [["Cu", "4c", 0.118, 0, 0.8516], ["In", "4c", 0.1237, 0.4808, 0.3776], ["Se", "2a", 0, 0.7674, 0], ["Se", "4c", 0.2502, 0.2362, 0.2175], ["S", "2b", 0, 0.215, 0.5]], "relaxed_in": "r²SCAN", "starting_structure": "a calculated one, made by putting other elements into a structure from the Materials Project or the Crystallography Open Database and relaxing it with the learned potential PET-OMat"}, "values": {"host_band_gap_eV": 0.88, "stable_charges": [1, 0], "further_charges_may_be_stable": true, "transition_levels": [{"charges": "+1/0", "above_valence_band_eV": null, "below_conduction_band_eV": null}], "formation_energy_with_fermi_level_at_valence_band_top_eV": {"+1": -0.2, "0": null, "-1": 1.96}, "formation_energy_with_fermi_level_in_mid_gap_eV": 0.24, "growth_for_these_energies": {"favours_the_defect": "most", "chemical_potentials_from_elements_at_0_K_eV": {"Sn": -0.27, "In": -0.95}, "in_equilibrium_with": ["solid CuInS₂ from the Materials Project", "solid CuInSe₂ from the Materials Project", "solid SnSe from the Materials Project", "solid Cu₃SnS₄ from Alexandria"]}}, "ground_state": {"method": "r²SCAN", "program": "our DFT code", "energy_above_hull_meV_per_atom": 2, "magnetic_order": "none"}, "notes_on_the_results": {"notes": ["Charges from +1 to −1 were calculated, in a supercell of 48 atoms whose images lie 10.7 Å apart. There, at one mean-value k-point, away from Γ, VASP relaxed eleven defect structures with PBEsol, and then, with r²SCAN, the best at each charge that the defect held. A relaxation stops, often at its first step in the second functional, once it is predicted to gain under 4 meV more in the first or 8 meV in the second, and that gain is counted. One that runs out of steps may have up to 50 meV left. The size correction (after Kumagai and Oba) uses a static permittivity of 12.3 to 13.2 by axis, from our DFT code's perturbation theory with r²SCAN. That functional gives this crystal a direct gap of only 0.15 eV, so the permittivity is a rough one, from a coarse k-mesh that avoids the points of high symmetry.", "Aligned by the mean electrostatic potential, HSE06's valence-band top lies 0.60 eV below r²SCAN's, and its conduction-band bottom 0.13 eV above r²SCAN's, whose gap is 0.15 eV with the supercell's settings. Unless it is said below, a deep level stays put while those edges move, so its depth changes by that edge's shift.", "The level (+1/0) isn't settled: at a charge of 0, not every starting structure settled in the search for a distortion that traps its electron. It isn't known whether the defect can turn negative.", "At a charge of +1, it has 1 S at 2.49 Å and 3 Se at 2.60 Å, where In had 1 S at 2.52 Å and 3 Se at 2.61 Å.", "At a charge of −1 it or the atoms near it can rearrange, but the best such structure that was found misses being stable by 0.41 eV where it comes nearest: it has 3 Se at 2.83 Å and 1 S at 2.87 Å, where In had 1 S at 2.52 Å and 3 Se at 2.61 Å, and lies 0.3 Å off the site.", "These energies put the crystal 2 meV per atom above its competing phases of other formulas, which is within the functional's error, so it is taken as level with them, which narrows the chemical potentials' range or fixes them.", "These further numbers aren't settled. By r²SCAN's own states, at +1, 0 and −1, (+1/0) lies 0.09 eV inside the conduction band.", "These numbers aren't settled, and are only for information. With the Fermi level at the valence-band top, the formation energy came out at 0.67 eV or less at a charge of 0. A bound isn't a run's energy, but that of the next charge with a weakly bound carrier added.", "With the Fermi level less than 0.20 eV above the valence-band top its energy is below zero, so it would form until it had pushed the Fermi level back."]}, "run_times": {"this_property": ["Our DFT code, r²SCAN single point (8 atoms, 48 k-points): 13 s on 4 vCPUs (AMD EPYC).", "Our DFT code, HSE06 single point, 2 runs (8 atoms, 75 k-points): 71 s to 1.7 min each on 16 vCPUs (AMD EPYC).", "Our DFT code, HSE06 single point with band energies (8 atoms, 75 k-points, bands at 5 k-points): 98 s on 16 vCPUs (AMD EPYC).", "Our DFT code, r²SCAN single point with band energies (8 atoms, 5×5×5 k-mesh, bands at 4 k-points): 17 s on 4 vCPUs (AMD EPYC).", "Our DFT code, r²SCAN DFPT permittivity and Born charges with their ground state (8 atoms, 50 k-points): 2.9 min on 16 vCPUs (AMD EPYC).", "Our DFT code, r²SCAN DFPT Γ-point phonons with their ground state (8 atoms, 50 k-points): 15 min on 16 vCPUs (AMD EPYC).", "pydefect, finite-size charge corrections, 10 runs: 2 s each on 4 vCPUs, summing to 20 s.", "Its runs, timed or not, include those on the perfect crystal, and any on an element, but not those behind its hull of competing phases."]}}